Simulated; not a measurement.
{"formula": "Hf3GeO8", "space_group": "P-43m", "property": "Seebeck coefficient against doping and temperature", "of": {"carriers": "electrons"}, "method": {"name": "Boltzmann equation at a constant relaxation time, on r²SCAN's bands with spin–orbit coupling", "program": "The DFT code and BoltzTraP2 26.3.1"}, "notes": ["BoltzTraP2 interpolated the bands from 76 k-points that symmetry leaves distinct, and misses further points near the edges by about 1 meV.", "Each mass is that of one parabolic band with as many electrons and the same conductivity or Seebeck coefficient.", "While one sign of carrier conducts, the coefficient depends on how the relaxation time changes with energy, and not on its length. The second set of values has scattering in proportion to the density of states, which in doped crystals missed measurements by more, nearly always falling short, and sometimes had the wrong sign.", "Doping only moves the Fermi level in the static crystal's bands, which is crude at 10²¹ per cm³. Phonon drag and polarons are left out, and whether the crystal can be so doped or so heated isn't calculated.", "The remaining notes are on the crystal's structure and ground state.", "The gap in r²SCAN is typically 20 to 30% too narrow, by our tests."], "caution": "Some of these results are doubtful; see the notes after them.", "values": {"net_doping_per_cm3": [1e+18, 1e+19, 1e+20, 1e+21], "seebeck_coefficient_microvolt_per_K": {"300 K": [-617, -419, -228, -78], "600 K": [-710, -512, -316, -138], "900 K": [-762, -564, -367, -179]}, "seebeck_coefficient_with_scattering_by_density_of_states_microvolt_per_K": {"300 K": [-562, -365, -177, -39], "600 K": [-649, -451, -256, -80], "900 K": [-700, -502, -305, -117]}, "conductivity_over_relaxation_time_1e18_per_ohm_m_s": {"300 K": [0.016, 0.16, 1.6, 14], "600 K": [0.014, 0.14, 1.4, 12], "900 K": [0.011, 0.11, 1.1, 9.8]}, "fermi_level_above_the_conduction_band_bottom_eV": {"300 K": [-0.12, -0.06, 0.0, 0.12], "600 K": [-0.3, -0.18, -0.06, 0.1], "900 K": [-0.51, -0.33, -0.15, 0.05]}, "conductivity_mass_in_electron_masses": {"300 K": [1.8, 1.8, 1.8, 2.1], "600 K": [2.0, 2.0, 2.1, 2.3], "900 K": [2.5, 2.5, 2.6, 2.9]}, "seebeck_mass_in_electron_masses": {"300 K": [2.6, 2.6, 2.6, 2.7], "600 K": [2.7, 2.7, 2.7, 2.7], "900 K": [2.7, 2.7, 2.7, 2.7]}, "highest_power_factor_over_relaxation_time_1e10_W_per_m_K2_s": {"300 K": 9.8, "600 K": 23, "900 K": 31}, "doping_at_that_power_factor_per_cm3": {"300 K": 3e+20, "600 K": 8e+20, "900 K": 1e+21}, "seebeck_coefficient_at_that_power_factor_microvolt_per_K": {"300 K": -138, "600 K": -156, "900 K": -179}, "gap_of_these_bands_eV": 4.89}, "structure": {"cell": {"a": 5.036}, "sites": [["Hf", "3c", 0, 0.5, 0.5], ["Ge", "1a", 0, 0, 0], ["O", "4e", 0.2043, 0.2043, 0.2043], ["O", "4e", 0.6997, 0.6997, 0.6997]], "relaxed_in": "r²SCAN", "starting_structure": "a calculated one from the Alexandria database"}, "ground_state": {"method": "r²SCAN", "program": "dft", "energy_above_hull_meV_per_atom": 13, "magnetic_order": "none"}, "notes_on_the_results": {"notes": ["The bands have a gap of 4.89 eV, against a gap of 4.90 eV without spin–orbit coupling.", "Within 0.3 eV of their bottom, the conduction bands have minima at Γ (one valley, shared by 2 bands).", "The highest power factor is sought among the dopings of 10¹⁷ to 10²¹ per cm³ that give the coefficient the carriers' own sign, and leave the Fermi level within 0.5 eV of the gap. At 900 K it is still rising at one of those limits."], "on_the_method": {"known_error": "In our only tests with gaps over 1 eV in r²SCAN, on three oxides and TiCoSb, whose gaps reach 2.2 eV, it fell short of all 14 measured coefficients, typically by a third."}}, "run_times": {"this_property": ["r²SCAN+SOC single point with band energies, 2 runs (12 atoms, 5×5×5 k-mesh): 14 s (bands at 28 k-points) and 27 s (bands at 84 k-points) on 16 vCPUs (AMD EPYC).", "BoltzTraP2, band interpolation and Boltzmann transport (12 atoms, 24 bands, 76 irreducible k-points): 9 s on 4 vCPUs (Intel Xeon).", "BoltzTraP2, band interpolation and search for valleys (12 atoms, 24 bands, 76 irreducible k-points): 3 s on 4 vCPUs (Intel Xeon).", "Together these used 12 vCPU-minutes."]}}